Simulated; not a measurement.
{"formula": "C24H18CuN8O2", "space_group": "P-1", "property": "relaxed structure and formation energy", "method": {"name": "r²SCAN+rVV10", "program": "dft", "known_error": "On molecular and organic crystals with hydrogen in our tests, none with a Hubbard U, it put 14 formation energies 0.1 eV per atom below their measured enthalpies, and made volumes 5% too small, on average. Its competing phases and elements may have used any of our builds. Put on one zero, their energies agreed within 0.13 meV per atom in nine of ten, but about one magnetic run in fifty ended in another state."}, "notes": ["The hull is built from a list of measured and predicted phases of these elements, in the same method. Most of those were relaxed by a learned potential and then loosely by DFT, which in a few left the potential's cell as it was.", "In our tests the cohesive energies of 22 transition metals missed by 0.4 eV per atom on average, and a compound carries its elements' errors in proportion.", "The formation energy leaves out zero-point energy, which matters with so much hydrogen.", "The cohesive energy is relative to free atoms, and not to free molecules.", "An organic compound can lie far above the hull and still keep, since its bonds change only over high barriers.", "The groups are judged by their atoms' distances, and leave out bonds to metals.", "A label such as C1 counts that element's sites, in the structure's order.", "The formation energy is relative to fcc Cu, graphite, O₂ molecules, N₂ molecules and H₂ molecules.", "Our list of phases has no other structure of this formula, so none was compared.", "r²SCAN makes azides too stable beside N₂. In our tests without dispersion, 11 metal azides all came out below their measured formation enthalpies (Gray and Waddington, 1956, Proc. R. Soc. Lond. A 235, 106), by 0.5 to 1.1 eV for each N₃ group. So an azide can seem stable though the real one would release energy by giving off N₂.", "Its gap is called direct or indirect in the zone of the magnetic cell, which is twice as large as the crystal's primitive cell and folds its bands.", "Without a U, the gap in r²SCAN+rVV10 of a compound with moments on an open d shell can be several times too narrow.", "r²SCAN+rVV10 can choose the wrong magnetic order, or give one to a crystal that really has none."], "caution": "Some of these results are doubtful; see the notes after them.", "values": {"formation_energy_eV_per_atom": 0.033, "energy_above_hull_meV_per_atom": 300, "cohesive_energy_eV_per_atom": 5.16, "band_gap_eV": 1.36, "gap_is_direct": true, "least_direct_gap_eV": 1.36, "density_g_per_cm3": 1.71, "volume_Å3_per_atom": 9.43, "magnetic_order": "antiferromagnetic", "kind_of_order_is_decided_in_this_method": true, "net_moment_μB_per_formula_unit": 0.0, "covalent_groups_of_non_metals_per_formula_unit": {"C12H9NO": 2, "N3": 2}, "dimensions_of_bonding": 0, "is_polar": false, "nearest_neighbours_Å": {"C–H": 1.08, "N–N": 1.16, "C–O": 1.23, "C–N": 1.34, "C–C": 1.38, "Cu–N": 1.99}, "neighbours": {"Cu": "6 N (2 at 1.99, 2 at 2.02 and 2 at 2.62 Å) [2 more N at 2.76 Å]", "C1 and C5": "1 H at 1.08 Å, 1 N at 1.34 Å and 1 C at 1.38 to 1.39 Å (N–C–C 122°)", "C2, C6, C7, C8, C10, C11 and C12": "1 H at 1.08 to 1.09 Å and 2 C at 1.38 to 1.40 Å (C–C–C 119 to 120°)", "C3 and C9": "3 C at 1.39 to 1.50 Å", "C4": "1 O at 1.23 Å and 2 C at 1.48 and 1.50 Å", "O": "1 C at 1.23 Å", "N1": "2 C at 1.34 Å (119° apart) and 1 Cu at 1.99 Å", "N2": "1 N at 1.16 Å", "N3": "2 N at 1.16 and 1.20 Å (179° apart)", "N4": "1 N at 1.20 Å and 2 Cu at 2.02 and 2.62 Å", "H1, H2, H3, H4, H5, H6, H7, H8 and H9": "1 C at 1.08 to 1.09 Å"}, "shortest_distances_of_other_pairs_Å": {"Cu–C": 2.91, "Cu–Cu": 3.61}, "lowest_mixture_of_other_formulas": [{"formula": "C", "share_of_atoms": 0.406}, {"formula": "NH3", "space_group": "P2_13", "share_of_atoms": 0.226, "formation_energy_eV_per_atom": -0.365, "structure_is_from": "the Materials Project"}, {"formula": "NH4CH2O2N", "space_group": "Ibam", "share_of_atoms": 0.207, "formation_energy_eV_per_atom": -0.731, "structure_is_from": "the Materials Project"}, {"formula": "C3H6N6", "space_group": "P2_1/c", "share_of_atoms": 0.141, "formation_energy_eV_per_atom": -0.23}, {"formula": "Cu", "share_of_atoms": 0.019}], "energy_above_that_mixture_meV_per_atom": 300}, "structure": {"cell": {"a": 3.606, "b": 8.702, "c": 16.386, "alpha": 94.18, "beta": 96.21, "gamma": 100.92}, "sites": [["Cu", "1a", 0, 0, 0], ["C", "2i", 0.0444, 0.2838, 0.1095], ["C", "2i", 0.0831, 0.3769, 0.1834], ["C", "2i", 0.196, 0.3175, 0.2565], ["C", "2i", 0.2045, 0.4026, 0.3399], ["C", "2i", 0.2268, 0.0803, 0.176], ["C", "2i", 0.2703, 0.1657, 0.252], ["C", "2i", 0.2969, 0.11, 0.6067], ["C", "2i", 0.2876, 0.1841, 0.6843], ["C", "2i", 0.3834, 0.5708, 0.3568], ["C", "2i", 0.3761, 0.6461, 0.435], ["C", "2i", 0.463, 0.196, 0.5469], ["C", "2i", 0.4407, 0.3429, 0.7023], ["O", "2i", 0.0522, 0.3272, 0.3919], ["N", "2i", 0.1123, 0.1378, 0.1058], ["N", "2i", 0.3096, 0.3719, 0.9056], ["N", "2i", 0.3664, 0.2554, 0.9291], ["N", "2i", 0.4312, 0.1352, 0.9533], ["H", "2i", 0.0147, 0.4922, 0.1815], ["H", "2i", 0.0464, 0.6727, 0.9481], ["H", "2i", 0.1547, 0.1189, 0.7309], ["H", "2i", 0.1709, -0.0141, 0.5927], ["H", "2i", 0.2418, 0.5804, 0.4812], ["H", "2i", 0.284, 0.9624, 0.1693], ["H", "2i", 0.3618, 0.1156, 0.3075], ["H", "2i", 0.4211, 0.3977, 0.7627], ["H", "2i", 0.4677, 0.1404, 0.4858]], "relaxed_in": "r²SCAN+rVV10", "before_relaxation": {"source": "a measured one from the Crystallography Open Database", "space_group": "P-1", "cell": {"a": 3.832, "b": 8.603, "c": 16.855, "alpha": 94.24, "beta": 96.16, "gamma": 99.46}, "sites": [["Cu", "1a", 0, 0, 0], ["C", "2i", 0.0207, 0.2831, 0.1109], ["C", "2i", 0.0538, 0.3758, 0.1827], ["C", "2i", 0.1675, 0.3153, 0.2527], ["C", "2i", 0.1811, 0.4004, 0.3351], ["C", "2i", 0.2119, 0.08, 0.1735], ["C", "2i", 0.2509, 0.1644, 0.2472], ["C", "2i", 0.3153, 0.1184, 0.607], ["C", "2i", 0.3146, 0.1885, 0.6823], ["C", "2i", 0.3584, 0.569, 0.3531], ["C", "2i", 0.3635, 0.6409, 0.4303], ["C", "2i", 0.4747, 0.2043, 0.5502], ["C", "2i", 0.4752, 0.3447, 0.7029], ["O", "2i", 0.0476, 0.325, 0.3854], ["N", "2i", 0.0959, 0.1368, 0.1059], ["N", "2i", 0.337, 0.3618, 0.9038], ["N", "2i", 0.369, 0.2462, 0.9298], ["N", "2i", 0.4163, 0.1379, 0.9571], ["H", "2i", 0.0003, 0.4775, 0.1839], ["H", "2i", 0.0573, 0.6756, 0.936], ["H", "2i", 0.2052, 0.1308, 0.7202], ["H", "2i", 0.209, 0.0131, 0.5939], ["H", "2i", 0.2569, 0.5837, 0.4686], ["H", "2i", 0.2687, 0.9789, 0.1705], ["H", "2i", 0.3326, 0.1207, 0.293], ["H", "2i", 0.4714, 0.3918, 0.7542], ["H", "2i", 0.4722, 0.157, 0.4986]]}}, "measured": ["Measured at an unlisted temperature: a = 3.832 Å, b = 8.603 Å, c = 16.855 Å, α = 94.24°, β = 96.16° and γ = 99.46° (Zhao et al., Dalton transactions, 2016; COD 7037525). The relaxed volume is 7.9% smaller. In the measured cell, the relaxed fractional coordinates put every atom but H within 0.16 Å of its measured place, and every H within 0.29 Å. A measured place of H is often rough, above all where it was found with X-rays, which hardly see H and put it too near the atom that it is bonded to. One N atom's nearest N in the measured crystal lies at 1.10 Å, and in the relaxed one those two lie 1.20 Å apart. Either the calculation or the measurement may be at fault, since published coordinates are often much less sure than the cell."], "notes_on_the_results": {"notes": ["DFT reaches this structure both by itself and after a learned potential has taken the relaxation's first steps. No distortion of lower symmetry was looked for, except any that an order of spins or orbitals brings, so the crystal may be unstable against one.", "Some of its opposed spins lie within one molecule or ion, so they may only be paired there, with no long-range order.", "Its volume ends 8% smaller than in the measured structure from which it began. The calculation leaves out thermal and zero-point expansion.", "Through its 6 N, Cu shares edges with 2 Cu. That count leaves out C and O.", "The strongest bonds, judged by their lengths, form separate CuC₂₄O₂N₈H₁₈ groups, and the shortest contact between those is H–H at 2.19 Å. Between atoms other than H it is Cu–N at 2.62 Å."]}, "run_times": {"relaxation_and_ground_state": ["The learned potential PET-MAD, first guess at the structure, which DFT may not use (53 atoms): 49 s on 4 vCPUs (AMD EPYC).", "r²SCAN+rVV10 single point, 16 runs: from 4 s (53 atoms, 18 k-points, light settings) to 26 s (53 atoms, 20 k-points, spin-polarised) on 16 vCPUs, summing to 3.0 min.", "r²SCAN+rVV10 relaxation, 7 runs (spin-polarised): from 10 s (53 atoms, 20 k-points, 2 steps) to 87 s (53 atoms, 96 k-points, 2 steps) on 16 vCPUs, summing to 4.5 min.", "r²SCAN+rVV10 single point with band energies, 2 runs (106 atoms, 48 k-points, spin-polarised): 67 s (bands at 61 k-points) and 2.2 min (bands at 29 k-points) on 16 vCPUs.", "Together these used 3.0 vCPU-hours."]}}